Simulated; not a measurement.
{"formula": "Ca2Co2Si2C", "space_group": "C2/m", "property": "plasma frequency and Fermi velocity", "method": {"name": "r²SCAN", "program": "The DFT code and BoltzTraP2 26.3.1", "known_error": "In our tests on 28 metals, its plasma frequencies missed the measured ones by 13% in the median and were mostly too high, most of all in the magnets Fe and FeSn, at 1.7 and 2.6 times the measured."}, "notes": ["BoltzTraP2 interpolated the bands from 713 irreducible k-points. The sums over the Fermi surface are at 300 K, without spin–orbit coupling. The plasma frequency is Drude's, unscreened. All electrons are taken to have one mean free path λ, which isn't calculated. Correlations that make electrons heavier are left out.", "These are the figures of the magnetic order that is given, and can change much with that order.", "The remaining notes are on the crystal's structure and ground state.", "r²SCAN puts the magnetic metals Cr, Fe and Co too low in energy beside many of their compounds, so one that has been made can seem unstable, most of all where that element is among its competing phases."], "caution": "The crystal's structure or ground state is in some doubt; see the notes after the results.", "values": {"plasma_frequency_eV": 2.56, "rms_fermi_velocity_1e5_m_per_s": 3.33, "resistivity_times_mean_free_path_1e-16_ohm_m2": 26.9, "lowest_plasma_frequency_eV": 1.65, "highest_plasma_frequency_eV": 2.97, "resistivity_times_mean_free_path_along_best_axis_1e-16_ohm_m2": 19.5, "resistivity_times_mean_free_path_along_worst_axis_1e-16_ohm_m2": 61.3}, "structure": {"cell": {"a": 10.486, "b": 3.957, "c": 6.932, "beta": 130.54}, "sites": [["Ca", "4i", 0.4349, 0, 0.1677], ["Co", "4i", 0.1965, 0, 0.3049], ["Si", "4i", 0.1575, 0, 0.5933], ["C", "2a", 0, 0, 0]], "relaxed_in": "r²SCAN", "starting_structure": "a calculated one from the Alexandria database"}, "ground_state": {"method": "r²SCAN", "program": "dft", "energy_above_hull_meV_per_atom": 60, "magnetic_order": "antiferromagnetic"}, "notes_on_the_results": {"notes": ["The plasma frequency is 2.97 eV along b, 2.85 at 20° from a and 1.65 at 20° from the normal to the ab plane, with a root mean square of 2.56. On their own k-mesh, these sums have 0.35 states per eV and atom at the Fermi level.", "The resistivity times λ is 19.5 × 10⁻¹⁶ Ω m² along b, 22.8 at 14° from a and 61.3 at 14° from the normal to the ab plane, with a harmonic mean of 26.9.", "The remaining notes are on the crystal's structure and ground state.", "DFT often gives a metal weak moments that the real one lacks, so this one's may not be real."]}, "run_times": {"this_property": ["r²SCAN single point with band energies, 6 runs (14 atoms, 450 k-points, spin-polarised): from 30 s (bands at 112 k-points) to 45 s (bands at 320 k-points) on 16 vCPUs (AMD EPYC), summing to 3.7 min.", "BoltzTraP2, band interpolation and Boltzmann transport, 3 runs (14 atoms, 14 bands): from 5 s (112 irreducible k-points) to 6 s (713 irreducible k-points) on 4 vCPUs (AMD EPYC), summing to 16 s.", "Together these used 61 vCPU-minutes."]}}